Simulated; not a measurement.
{"formula": "YNiGe3", "space_group": "Cmmm", "property": "relaxed structure and ground state", "method": {"name": "PBE+D3", "program": "dft", "in_general": "The crystal is relaxed with density functional theory in a plane-wave PAW code, using PBE+D3, with spin. That is PBE, a GGA functional, with the D3(BJ) correction for dispersion forces. DFT starts from a learned potential's guess (PET-MAD or PET-OMat) where that lies near the starting structure, and from the starting structure too where the guess goes far. A few collinear magnetic orders are tried wherever a moment survives, and the relaxation keeps the starting symmetry unless such an order lowers it. All this is at 0 K, for perfectly ordered crystals, without zero-point energy, spin–orbit coupling or a Hubbard U."}, "structure": {"cell": {"a": 4.063, "b": 21.507, "c": 4.039}, "sites": [["Y", "4i", 0, 0.1691, 0], ["Ni", "4j", 0, 0.3891, 0.5], ["Ge", "4i", 0, 0.4429, 0], ["Ge", "4j", 0, 0.0573, 0.5], ["Ge", "4j", 0, 0.2832, 0.5]], "relaxed_in": "PBE+D3", "starting_structure": "a calculated one from the Materials Project", "before_relaxation": {"space_group": "Cmmm", "cell": {"a": 4.066, "b": 21.508, "c": 4.088}, "sites": [["Y", "4i", 0, 0.1687, 0], ["Ni", "4j", 0, 0.39, 0.5], ["Ge", "4i", 0, 0.4427, 0], ["Ge", "4j", 0, 0.0573, 0.5], ["Ge", "4j", 0, 0.2839, 0.5]]}}, "values": {"volume_Å3_per_atom": 17.65, "density_g_per_cm3": 6.88, "formation_energy_eV_per_atom": -0.646, "band_gap_eV": 0.0, "magnetic_order": "none"}, "notes_on_the_results": {"notes": ["Relaxed YNiGe₃: space group Cmmm, 10 atoms in the primitive cell, 17.65 Å³ per atom, 6.88 g/cm³", "Neighbours: Y has 10 Ge at 3.04 to 3.18 Å and 4 Ni at 3.13 Å. Ni has 5 Ge (1 at 2.28, 2 at 2.33 and 2 at 2.34 Å) and 4 Y at 3.13 Å. Ge1 has 2 Ni at 2.33 Å, 1 Ge at 2.46 Å and 2 Y at 3.15 Å [4 more Ge at 2.86 Å]. Ge2 has 2 Ni at 2.34 Å, 1 Ge at 2.47 Å and 2 Y at 3.14 Å [4 more Ge at 2.86 Å]. Ge3 has 1 Ni at 2.28 Å, 2 Ge at 2.48 Å and 6 Y (4 at 3.04 and 2 at 3.18 Å).", "Formation energy: −0.646 eV per atom, from hcp Y (space group P6_3/mmc), ferromagnetic fcc Ni (space group Fm-3m) and Ge (space group Fd-3m).", "Magnetism: no moments. No lower state came from starting with parallel or opposed spins.", "Band gap (PBE+D3): none, so it is a metal. Its electrons could fill whole bands, but these overlap the next by at least 1.98 eV. The density of states at the Fermi level, averaged over about 0.1 eV, is 0.27 per eV per atom."]}, "run_times": {"this_calculation": ["PBE+D3 single point, 10 runs (10 atoms): from 8 s (243 k-points, light settings) to 22 s (243 k-points, spin-polarised, light settings) on 4 vCPUs (AMD EPYC), summing to 2.2 min.", "PBE+D3 single point, 4 runs (20 atoms, spin-polarised, light settings): from 10 s (98 k-points) to 18 s (135 k-points) on 16 vCPUs (AMD EPYC), summing to 59 s.", "PBE+D3 relaxation (10 atoms, 243 k-points, 5 steps): 7 s on 16 vCPUs (AMD EPYC).", "PBE+D3 single point with band energies (10 atoms, 240 k-points, bands at 212 k-points): 9 s on 16 vCPUs (AMD EPYC).", "s-dftd3, D3 dispersion energies at several volumes (10 atoms): 1 s on 4 vCPUs (AMD EPYC).", "Together these used 29 vCPU-minutes."]}}